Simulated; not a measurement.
{"formula": "YPt6Ge", "space_group": "P4/mmm", "property": "Bader charges", "method": {"name": "r²SCAN, with Bader's analysis of the density", "program": "our DFT code", "known_error": "In our tests on over 100 crystals, our DFT code's and VASP's mean charges of an element differed by 0.01 e in the median, and by about 0.3 e at most, in perchlorates, where our DFT code's match a calculation with all the electrons."}, "notes": ["Sites are numbered by element in the order of the structure's list, and are given only where an element's atoms differ by 0.05 e or more.", "A Bader charge is not an oxidation state: in a salt it's usually smaller, and in an alloy it also counts how the atoms share the space.", "Our own script averages the atoms' charges, and gives any maximum of the density on a bond between two like atoms of a non-metal or metalloid to those atoms.", "Electrons between the atoms, as in an electride, count as an atom's unless the density has a maximum there.", "The values leave out spin–orbit coupling."], "values": {"mean_charges_e": {"Y": 1.81, "Pt": -0.43, "Ge": 0.8}, "charges_of_unlike_sites_e": {"Pt1": -0.6, "Pt2": -0.26, "Pt3": -0.44}, "mean_basin_volumes_Å3": {"Y": 12.0, "Pt": 17.6, "Ge": 12.1}}, "structure": {"cell": {"a": 4.036, "c": 7.96}, "sites": [["Y", "1a", 0, 0, 0], ["Pt", "1c", 0.5, 0.5, 0], ["Pt", "1d", 0.5, 0.5, 0.5], ["Pt", "4i", 0, 0.5, 0.2634], ["Ge", "1b", 0, 0, 0.5]], "relaxed_in": "r²SCAN", "starting_structure": "a calculated one from the Alexandria database"}, "ground_state": {"method": "r²SCAN", "program": "our DFT code", "energy_above_hull_meV_per_atom": 107, "magnetic_order": "none"}, "run_times": {"this_property": ["Our DFT code, r²SCAN single point with Bader charges (8 atoms, 648 k-points): 20 s on 4 vCPUs (Intel Xeon)."]}}